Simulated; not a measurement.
{"material": "amorphous SiO₂/largely crystalline HfO₂ with an oxide layer of 50% Li and 50% Sc", "family": "dipole layers between amorphous silica and largely crystalline hafnia", "design": {"dopant": "Sc", "codopant": "Li", "share": 50}, "added_cations_1e14_per_cm2": {"Li": 3.63, "Sc": 3.63}, "method": "Learned potentials made this structure. NEP89 quenched the two films, and PET-MAD relaxed them, and then, with every mass set to 25 u, melted the middle of the stack at 5000 K, held it at 3200 K for 4.5 ps, cooled it to 1400 K in 9 ps and then to 100 K, and relaxed it. r²SCAN at 500 eV (PAW, Γ point, dipole correction) then relaxed it for up to 12 steps, towards 0.12 eV/Å. Atoms tagged 0 stayed where the potentials put them, and those tagged 2 moved as one body. The undoped stacks' and crystalline oxides' values were calculated beforehand in the DFT code, with the same PAW files. A threshold shift is the vacuum step of a blank, which is the same stack with a layer of HfO₂, less this stack's.", "check_against_measurements": "This method missed its check: for six elements, differences between mean shifts were 0.32 V off, where 0.25 was allowed and predicting no change gives 0.44. That supports a large change's direction, and not its size. The other quantities are unchecked. No measured shift was compared for Li. Measured with Sc alone, in other stacks: −0.05 V for a whole film of its oxide, with fixed charge taken out (Adachi et al., ECS Transactions 11(4), 157, 2007).", "limits": "There is no silicon channel, gate metal or fixed charge, and the layer was put at the interface by hand. The potentials have no explicit long-range electrostatics. PET-MAD's energies favour large dipoles more than r²SCAN's do, so it probably exaggerates differences between layers. The slab's free faces can set its gap. The melt's height is fixed by an assumed volume for each oxide, which the added thickness mostly repeats.", "note": "This is one small glass. Its step scatters from glass to glass by 0.6 to 1.2 V, depending on the layer, so only the mean of many is a prediction. A state's shares are as the DFT code divides it among the atoms, and another division would give other shares.", "zero_of_the_shifts": "The blank only adds HfO₂ to HfO₂, which should shift nothing, yet its vacuum step lies 0.26 ± 0.05 V from that of the stack with no layer, for an unknown cause. So the zero of these shifts is unsure by about that much, and those from the blank were mostly more negative than the measured ones.", "threshold_shift_of_all_cells_V": {"mean": -0.654, "standard_error": 0.082, "cells": 128, "mean_from_the_stack_with_no_layer": -0.389}, "r2SCAN": {"vacuum_step_hafnia_less_silica_eV": 1.317, "slab_gap_eV": 2.862, "highest_filled_state_shares": {"O": 0.95, "Si": 0.0, "Hf": 0.05, "Sc": 0.0, "Li": 0.0}, "lowest_empty_state_shares": {"O": 0.72, "Si": 0.22, "Hf": 0.01, "Sc": 0.01, "Li": 0.04}, "threshold_shift_V": -3.261, "largest_force_left_eV_per_angstrom": 0.079, "dopants": {"Li": {"effective_coordination_number": 2.95, "oxygen_bond_angstrom": 1.96, "share_of_its_oxygens_on_Si": 0.36, "share_of_its_oxygens_on_Hf": 0.64}, "Sc": {"effective_coordination_number": 4.78, "oxygen_bond_angstrom": 2.062, "share_of_its_oxygens_on_Si": 0.28, "share_of_its_oxygens_on_Hf": 0.78}}, "Si_O_Si_bridges": 46, "oxygens_on_one_Si": 5, "O_O_bonds": 0}, "structure_from_the_learned_potentials": {"cell_angstrom": [10.5, 10.5, 28.0], "elements": "O O O O O Si Si O Si Si Si Si O O O O O O Si O O O Si O Si Si O Si Si O O O O O O Si O O O O Si O O O O Si Si Si O O O Si Si Si O O O O O O O Si O O O Si O O Si Si O O Hf Hf O Hf Hf O Hf O O O O O Hf O O O O Hf O O Hf Hf Hf Hf Hf O Hf O O Hf Hf O O O O O O O O Hf O O Hf O Hf O O O O O Hf O O Hf O O O O O Hf O O O O Hf O Hf O O O Hf O Sc O Li Li O Li O Sc O Sc O O O Li O Sc", "tags": "1110001010101101001111000100110001011100111010110101001111011100011100002121211222111211111221211111222121112222222222212111111221222111211212221111111111111111", "positions_angstrom": [[7.44, 0.543, 9.896], [0.379, 0.942, 12.022], [8.924, 6.723, 9.801], [3.056, 2.138, 5.242], [9.836, 2.84, 7.534], [6.588, 8.017, 8.491], [10.351, 5.012, 11.821], [6.633, 6.939, 7.287], [2.533, 8.236, 9.231], [5.746, 5.693, 6.799], [5.913, 3.542, 11.249], [9.728, 3.36, 5.98], [9.536, 9.7, 10.493], [9.899, 9.677, 15.942], [7.892, 8.933, 8.337], [2.347, 2.638, 11.582], [4.562, 0.267, 6.409], [6.863, 2.815, 7.474], [7.65, 6.354, 10.888], [3.823, 1.86, 13.746], [6.569, 2.177, 11.844], [6.438, 7.161, 9.85], [1.737, 2.535, 6.075], [1.404, 1.349, 7.152], [3.181, 6.99, 6.655], [0.045, 6.68, 9.584], [0.522, 5.616, 8.484], [4.098, 9.515, 7.276], [9.743, 10.282, 12.026], [4.603, 3.904, 12.148], [2.936, 9.624, 8.427], [5.341, 8.984, 8.165], [10.031, 4.957, 6.105], [2.497, 9.213, 13.188], [1.696, 6.51, 6.253], [0.859, 2.195, 11.123], [3.089, 8.057, 10.741], [4.764, 7.804, 12.695], [3.284, 7.019, 8.289], [5.412, 4.876, 8.16], [3.358, 3.043, 12.795], [0.678, 1.738, 9.594], [6.666, 4.944, 10.902], [1.871, 3.975, 6.844], [7.037, 4.13, 13.949], [6.883, 3.196, 5.88], [3.153, 7.994, 12.422], [1.857, 5.548, 13.972], [3.531, 8.483, 6.153], [3.111, 4.178, 16.802], [0.426, 2.668, 5.12], [6.222, 8.484, 12.692], [5.512, 3.273, 8.275], [0.095, 1.511, 8.107], [0.684, 6.052, 10.939], [8.81, 5.491, 11.941], [0.907, 8.03, 9.238], [0.336, 5.149, 13.372], [6.562, 4.777, 5.75], [6.012, 9.939, 11.9], [8.27, 0.397, 12.425], [8.604, 10.119, 9.183], [9.449, 0.382, 8.009], [4.343, 6.039, 6.074], [8.344, 2.953, 5.272], [6.994, 0.67, 11.459], [5.382, 2.953, 9.821], [7.339, 7.452, 12.1], [0.892, 5.282, 6.945], [4.426, 1.811, 6.033], [4.299, 2.592, 7.456], [5.72, 2.302, 5.184], [7.434, 1.844, 22.45], [0.924, 2.91, 18.894], [2.181, 0.7, 22.87], [2.016, 0.289, 17.459], [3.933, 1.851, 22.45], [5.502, 9.634, 19.171], [7.241, 2.847, 15.522], [2.178, 5.954, 22.878], [0.43, 3.104, 20.871], [9.181, 8.394, 22.819], [7.809, 7.05, 17.743], [0.247, 1.27, 17.884], [4.954, 4.844, 17.298], [5.685, 0.7, 22.873], [5.051, 8.65, 16.938], [6.507, 0.854, 15.353], [5.895, 1.666, 18.518], [7.265, 3.086, 18.783], [8.254, 2.148, 17.24], [0.428, 5.629, 21.063], [3.928, 7.104, 22.448], [5.834, 0.09, 17.315], [9.181, 9.762, 21.341], [6.647, 7.568, 16.106], [9.291, 8.557, 17.642], [5.662, 4.358, 19.166], [9.018, 5.311, 17.292], [9.127, 4.076, 15.574], [9.178, 5.952, 22.88], [0.43, 1.847, 22.451], [5.682, 9.765, 21.345], [5.225, 3.3, 15.836], [5.68, 5.956, 22.877], [3.987, 0.71, 16.583], [6.729, 8.794, 14.213], [5.378, 6.102, 15.786], [7.433, 0.379, 21.052], [5.68, 3.142, 22.825], [9.182, 3.139, 22.833], [2.18, 9.768, 21.341], [2.177, 8.395, 22.814], [0.43, 8.355, 20.861], [7.431, 7.101, 22.45], [0.43, 0.382, 21.055], [9.18, 4.511, 21.358], [7.44, 3.102, 20.872], [5.677, 8.396, 22.82], [1.693, 6.069, 15.437], [3.931, 8.356, 20.861], [1.947, 4.629, 19.239], [1.808, 5.643, 17.458], [9.045, 4.272, 19.083], [1.49, 1.323, 15.548], [8.312, 10.228, 14.839], [1.966, 9.177, 16.286], [7.435, 8.351, 20.863], [3.93, 5.628, 21.064], [2.683, 4.109, 13.869], [3.934, 0.382, 21.057], [5.681, 4.516, 21.355], [2.182, 3.142, 22.825], [7.089, 4.401, 17.117], [10.484, 6.745, 17.635], [7.558, 9.445, 16.685], [0.429, 7.103, 22.447], [8.344, 6.687, 15.334], [4.02, 8.349, 18.736], [9.179, 0.695, 22.871], [9.27, 9.571, 19.176], [7.433, 5.628, 21.064], [2.178, 4.515, 21.354], [3.932, 3.104, 20.868], [1.199, 9.831, 14.687], [10.396, 3.482, 11.344], [4.851, 6.085, 9.686], [4.824, 0.423, 14.442], [3.634, 6.468, 18.035], [4.212, 1.92, 19.453], [2.458, 9.524, 19.009], [10.134, 2.232, 16.204], [9.957, 9.415, 13.358], [8.596, 5.269, 14.077], [2.543, 6.555, 12.911], [2.598, 1.956, 18.55], [0.426, 4.002, 17.227], [5.35, 4.769, 14.381], [8.907, 1.6, 14.727], [3.362, 2.471, 15.718]]}, "structure_after_r2SCAN": {"cell_angstrom": [10.5, 10.5, 28.0], "elements": "O O O O O Si Si O Si Si Si Si O O O O O O Si O O O Si O Si Si O Si Si O O O O O O Si O O O O Si O O O O Si Si Si O O O Si Si Si O O O O O O O Si O O O Si O O Si Si O O Hf Hf O Hf Hf O Hf O O O O O Hf O O O O Hf O O Hf Hf Hf Hf Hf O Hf O O Hf Hf O O O O O O O O Hf O O Hf O Hf O O O O O Hf O O Hf O O O O O Hf O O O O Hf O Hf O O O Hf O Sc O Li Li O Li O Sc O Sc O O O Li O Sc", "tags": "1110001010101101001111000100110001011100111010110101001111011100011100002121211222111211111221211111222121112222222222212111111221222111211212221111111111111111", "positions_angstrom": [[7.479, 0.589, 9.858], [0.427, 0.931, 11.977], [8.934, 6.745, 9.756], [3.056, 2.138, 5.242], [9.836, 2.84, 7.534], [6.588, 8.017, 8.491], [10.401, 5.026, 11.783], [6.633, 6.939, 7.287], [2.541, 8.234, 9.225], [5.746, 5.693, 6.799], [5.948, 3.55, 11.253], [9.728, 3.36, 5.98], [9.549, 9.687, 10.462], [9.993, 9.755, 15.865], [7.892, 8.933, 8.337], [2.432, 2.581, 11.521], [4.562, 0.267, 6.409], [6.863, 2.815, 7.474], [7.686, 6.35, 10.866], [3.908, 1.845, 13.702], [6.603, 2.181, 11.822], [6.454, 7.166, 9.847], [1.737, 2.535, 6.075], [1.404, 1.349, 7.152], [3.181, 6.99, 6.655], [0.052, 6.706, 9.565], [0.522, 5.616, 8.484], [4.098, 9.515, 7.276], [9.786, 10.275, 11.993], [4.625, 3.916, 12.117], [2.936, 9.624, 8.427], [5.341, 8.984, 8.165], [10.031, 4.957, 6.105], [2.518, 9.138, 13.148], [1.696, 6.51, 6.253], [0.923, 2.186, 11.102], [3.116, 8.041, 10.709], [4.833, 7.801, 12.618], [3.284, 7.019, 8.289], [5.412, 4.876, 8.16], [3.406, 3.01, 12.763], [0.703, 1.746, 9.57], [6.676, 4.956, 10.856], [1.871, 3.975, 6.844], [7.108, 4.177, 13.843], [6.883, 3.196, 5.88], [3.214, 7.948, 12.388], [1.926, 5.537, 13.9], [3.531, 8.483, 6.153], [3.219, 4.256, 16.707], [0.426, 2.668, 5.12], [6.281, 8.499, 12.647], [5.512, 3.273, 8.275], [0.095, 1.511, 8.107], [0.71, 6.093, 10.909], [8.846, 5.46, 11.852], [0.916, 8.046, 9.194], [0.386, 5.206, 13.32], [6.562, 4.777, 5.75], [6.086, 9.922, 11.803], [8.33, 0.437, 12.373], [8.609, 10.118, 9.177], [9.449, 0.382, 8.009], [4.343, 6.039, 6.074], [8.344, 2.953, 5.272], [7.041, 0.684, 11.427], [5.409, 2.952, 9.817], [7.398, 7.447, 12.076], [0.892, 5.282, 6.945], [4.426, 1.811, 6.033], [4.299, 2.592, 7.456], [5.72, 2.302, 5.184], [7.595, 1.928, 22.361], [1.035, 3.006, 18.801], [2.342, 0.784, 22.781], [2.114, 0.352, 17.413], [4.094, 1.934, 22.361], [5.64, 9.707, 19.079], [7.338, 2.902, 15.435], [2.339, 6.038, 22.789], [0.591, 3.188, 20.782], [9.342, 8.477, 22.73], [7.918, 7.084, 17.658], [0.364, 1.348, 17.818], [5.067, 4.895, 17.223], [5.846, 0.784, 22.784], [5.167, 8.713, 16.864], [6.609, 0.912, 15.273], [5.991, 1.757, 18.422], [7.39, 3.138, 18.711], [8.371, 2.193, 17.144], [0.589, 5.713, 20.974], [4.089, 7.188, 22.358], [5.952, 0.152, 17.257], [9.342, 9.845, 21.252], [6.749, 7.63, 16.055], [9.412, 8.607, 17.558], [5.827, 4.449, 19.074], [9.134, 5.356, 17.206], [9.22, 4.136, 15.469], [9.339, 6.036, 22.791], [0.591, 1.93, 22.362], [5.843, 9.849, 21.256], [5.316, 3.35, 15.75], [5.841, 6.04, 22.788], [4.096, 0.74, 16.509], [6.779, 8.858, 14.146], [5.514, 6.145, 15.716], [7.594, 0.462, 20.963], [5.841, 3.226, 22.736], [9.342, 3.222, 22.744], [2.341, 9.851, 21.252], [2.338, 8.479, 22.724], [0.591, 8.439, 20.772], [7.592, 7.185, 22.361], [0.591, 0.466, 20.966], [9.341, 4.595, 21.269], [7.601, 3.185, 20.782], [5.838, 8.48, 22.73], [1.81, 6.123, 15.339], [4.092, 8.44, 20.772], [2.072, 4.712, 19.133], [1.935, 5.723, 17.379], [9.199, 4.315, 18.971], [1.591, 1.343, 15.479], [8.389, 10.289, 14.784], [2.056, 9.208, 16.259], [7.596, 8.434, 20.774], [4.091, 5.712, 20.975], [2.667, 4.056, 13.806], [4.095, 0.466, 20.968], [5.842, 4.6, 21.266], [2.343, 3.225, 22.736], [7.209, 4.427, 17.018], [10.592, 6.795, 17.53], [7.664, 9.506, 16.62], [0.59, 7.187, 22.358], [8.44, 6.792, 15.219], [4.159, 8.407, 18.677], [9.34, 0.779, 22.782], [9.434, 9.641, 19.065], [7.594, 5.712, 20.975], [2.339, 4.598, 21.265], [4.093, 3.188, 20.779], [1.27, 9.84, 14.671], [10.5, 3.498, 11.315], [4.896, 6.047, 9.823], [4.882, 0.446, 14.502], [3.769, 6.532, 17.946], [4.311, 1.967, 19.391], [2.625, 9.612, 18.941], [10.236, 2.284, 16.125], [9.992, 9.395, 13.3], [8.659, 5.342, 14.014], [2.665, 6.467, 12.801], [2.725, 2.058, 18.411], [0.546, 4.069, 17.109], [5.443, 4.816, 14.343], [9.008, 1.648, 14.633], [3.452, 2.514, 15.701]]}, "run_times": ["melt and quench of 2 cells with the learned potential PET-MAD, 64 runs (160 atoms): 2,253 to 5,041 s each on 4 vCPUs (AMD EPYC, Intel Xeon).", "r²SCAN relaxation, 128 runs (160 atoms): 98 to 742 s each on 16 vCPUs (AMD EPYC, Intel Xeon).", "HSE06 single point, 4 runs (160 atoms): 437 to 565 s each on 16 vCPUs (AMD EPYC)."]}